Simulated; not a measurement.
{"formula": "PbTiO3", "space_group": "P2_1/m", "property": "band gap", "method": {"name": "HSE06, without phonons or spin–orbit coupling, but for the values that name the coupling", "program": "dft", "known_error": "In our tests on 25 oxides of early transition metals to which it gave 2 to 4 eV, HSE06 missed the measured gap, mostly an edge of absorption, by 0.4 eV on average, and was usually too wide."}, "notes": ["HSE06's band edges were sought on its k-mesh, at points where the ground state's bands lie at or near their edges, and where its own levels pointed to a narrower gap. So a place that symmetry doesn't fix is usually taken from those bands, and is only rough.", "The change that spin–orbit coupling makes to the gap is from HSE06 made self-consistent with it.", "Coordinates of k are in the reciprocal axes of the conventional cell."], "caution": "The crystal's structure or ground state is in some doubt; see the notes after the results.", "values": {"band_gap_eV": 3.64, "gap_type": "indirect", "valence_top_at": "zone-boundary point k = (0.5, 0.5, 0)", "conduction_bottom_at": "near k = (0.21, 0, 0)", "least_direct_gap_eV": 4.12, "least_direct_gap_at": "zone-boundary point k = (0.5, 0, −0.5)", "band_gap_with_spin_orbit_eV": 3.49, "least_direct_gap_with_spin_orbit_eV": 4.08}, "structure": {"cell": {"a": 3.758, "b": 5.874, "c": 6.321, "beta": 95.09}, "sites": [["Pb", "2e", 0.0807, 0.25, 0.356], ["Ti", "2e", 0.5022, 0.25, 0.9393], ["O", "2e", 0.0045, 0.25, 0.999], ["O", "4f", 0.469, 0.5114, 0.7778]], "relaxed_in": "r²SCAN+rVV10", "starting_structure": "a calculated one from the Alexandria database"}, "ground_state": {"method": "r²SCAN+rVV10", "program": "dft", "energy_above_hull_meV_per_atom": 96, "band_gap_eV": 2.79, "band_gap_with_spin_orbit_eV": 2.69, "magnetic_order": "none"}, "notes_on_the_results": {"notes": ["The remaining notes are on the crystal's structure and ground state.", "The crystal lies 96 meV per atom above another structure of this formula, a measured one (COD 2107521) in space group P4mm."]}, "run_times": {"this_property": ["HSE06 single point with band energies (10 atoms, 72 k-points, bands at 7 k-points): 16 s on 16 vCPUs (AMD EPYC).", "HSE06 single point with band energies, 3 runs (10 atoms): from 8 s (36 k-points, bands at 5 k-points) to 19 s (36 k-points, bands at 4 k-points) on 16 vCPUs (Intel Xeon), summing to 41 s.", "HSE06+SOC single point with band energies (10 atoms, 36 k-points, bands at 4 k-points): 4.9 min on 16 vCPUs (Intel Xeon).", "Together these used 93 vCPU-minutes."]}}